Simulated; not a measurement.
{"formula": "Cs2TaI4Br2", "space_group": "C2/m", "property": "Bader charges", "method": {"name": "r²SCAN+rVV10, with Bader's analysis of the density", "program": "our DFT code", "known_error": "In our tests on over 100 crystals, our DFT code's and VASP's mean charges of an element differed by 0.01 e in the median, and by about 0.3 e at most, in perchlorates, where our DFT code's match a calculation with all the electrons."}, "notes": ["A Bader charge is not an oxidation state: in a salt it's usually smaller, and in an alloy it also counts how the atoms share the space.", "Our own script averages the atoms' charges, and gives any maximum of the density on a bond between two like atoms of a non-metal or metalloid to those atoms.", "The values leave out spin–orbit coupling.", "The remaining notes are on the crystal's structure and ground state.", "Without a U, the gap in r²SCAN+rVV10 of a compound with moments on an open d shell can be several times too narrow.", "The magnetic orders were compared without spin–orbit coupling, which is strong on Ta, and can change which is lowest.", "r²SCAN+rVV10 can choose the wrong magnetic order, or give one to a crystal that really has none."], "structure": {"cell": {"a": 10.467, "b": 11.713, "c": 7.821, "beta": 131.76}, "sites": [["Cs", "4g", 0, 0.2649, 0], ["Ta", "2c", 0, 0, 0.5], ["I", "4h", 0, 0.2415, 0.5], ["I", "4i", 0.2198, 0, 0.9832], ["Br", "4i", 0.2558, 0, 0.5315]], "relaxed_in": "r²SCAN+rVV10", "starting_structure": "a calculated one, made by putting other elements into a structure from the Materials Project or the Crystallography Open Database and relaxing it with the learned potential PET-OMat"}, "values": {"mean_charges_e": {"Cs": 0.83, "Ta": 1.86, "I": -0.58, "Br": -0.6}, "mean_basin_volumes_Å3": {"Cs": 38.3, "Ta": 14.9, "I": 47.5, "Br": 37.7}}, "ground_state": {"method": "r²SCAN+rVV10", "program": "our DFT code", "energy_above_hull_meV_per_atom": 0, "magnetic_order": "antiferromagnetic"}, "run_times": {"this_property": ["Our DFT code, r²SCAN+rVV10 single point with Bader charges (18 atoms, 64 k-points, spin-polarised): 91 s on 16 vCPUs (Intel Xeon)."]}}